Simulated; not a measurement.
{"formula": "SmScO3", "space_group": "Pnma", "property": "the electronic and static permittivities, Born charges and optical vibrations at Γ", "method": {"name": "the dielectric response, starting from the crystal as relaxed in r²SCAN+D3", "program": "our DFT code", "run_in": "r²SCAN+D3", "as_run": ["Our DFT code calculated the response to a field and the vibrations at Γ by perturbation theory in r²SCAN+D3, for the relaxed crystal."], "by_quantity": ["birefringence: r²SCAN+D3, of the electrons alone, at long wavelengths; in size", "refractive index: r²SCAN+D3, of the electrons alone, at long wavelengths"], "in_general": "Perturbation theory gives the electronic permittivity and, except in most magnets, the Born charges. Where it can't take the ground state's functional, another stands in. Harmonic vibrations give the ions' part. Against measurements, r²SCAN's electronic permittivity was typically 5% off (HSE06's 2%), at worst 31% high or 66% low, and the top frequency 3%. Across 120 crystals, r²SCAN's static permittivity was typically 4% off below 20, and 21% above. Our DFT code gives the electrons' response and force constants. A repeat uses VASP. Our own scripts take slopes where runs give only forces or Berry phases, impose symmetry and sum rules, find the modes, and apply Gonze and Lee's formulas.", "caveats": ["Our PAW files hold the 4f electrons of Sm in the core, as those of a trivalent ion, so its 4f moments and levels are left out unless a method treats that shell by name."]}, "notes": ["Our DFT code calculated the response to a field and the vibrations at Γ by perturbation theory in r²SCAN+D3, for the relaxed crystal."], "structure": {"cell": {"a": 5.759, "b": 7.936, "c": 5.497}, "sites": [["Sm", "4c", 0.0604, 0.25, 0.4827], ["Sc", "4a", 0, 0, 0], ["O", "4c", 0.4546, 0.25, 0.6164], ["O", "8d", 0.197, 0.5609, 0.6949]], "relaxed_in": "r²SCAN+D3", "starting_structure": "a measured one from the Crystallography Open Database"}, "values": {"electronic_permittivity": 4.47, "static_permittivity": 23.1, "refractive_index": 2.115, "birefringence": 0.057, "lowest_optical_vibration_at_Γ_in_cm⁻¹": 89, "highest_vibration_at_Γ_without_the_longitudinal_shift_in_cm⁻¹": 677, "highest_vibration_at_Γ_with_the_longitudinal_shift_in_cm⁻¹": 684}, "notes_on_the_results": {"notes": ["Electronic permittivity ε∞, with the ions held: 4.53 along a, 4.33 along b and 4.57 along c, with a mean of 4.47. Well below the gap and above the vibrations, the mean gives a refractive index of 2.115, and the birefringence is 0.057.", "Born charges in e, as means over directions: Sm +3.91 (principal values +3.57, +3.89 and +4.27), Sc +3.99, O1 −2.65 (principal values −3.08, −2.91 and −1.98), O2 −2.62 (principal values −3.27, −2.47 and −2.13).", "Static permittivity, with the ions free and the cell held: 20.8 along a, 24.1 along b and 24.3 along c, with a mean of 23.1. Of the 18.6 that the ions add to the mean, 3.74 comes from the vibration at 143 cm⁻¹ (kinetic energy 67% O, 21% Sm and 12% Sc), 3.35 from that at 173 cm⁻¹ (55% O, 29% Sm and 16% Sc) and 1.68 from that at 202 cm⁻¹ (40% O, 34% Sm and 26% Sc). The lowest vibration that adds 0.1 or more is at 104 cm⁻¹ (82% Sm and 13% Sc), and adds 0.22. The polar vibrations' mean frequency, weighted by what each adds and taken over inverse squares, is 202 cm⁻¹.", "Optical vibrations at Γ, without the longitudinal shift, run from 89 to 677 cm⁻¹, and number 57. The lowest one's kinetic energy is 78% Sm and 16% O, and the highest one's 100% O. With the field that a long polar wave brings, the highest frequency in any direction is 684 cm⁻¹, and that vibration's kinetic energy is 76% O and 20% Sc."]}, "run_times": {"this_calculation": ["Our DFT code, r²SCAN+D3 DFPT Γ-point phonons, permittivity and Born charges with their ground state (20 atoms, 36 k-points, 144-point k-mesh for the field's response in a reduced basis): 3.3 min on 16 vCPUs (AMD EPYC)."]}}